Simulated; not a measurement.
{"material": "amorphous SiO₂/largely crystalline HfO₂ with an oxide layer of 75% Ta and 25% Ba", "family": "dipole layers between amorphous silica and largely crystalline hafnia", "design": {"dopant": "Ta", "codopant": "Ba", "share": 25}, "added_cations_1e14_per_cm2": {"Ba": 1.81, "Ta": 5.44}, "method": "Learned potentials made this structure. NEP89 quenched the two films, and PET-MAD relaxed them, and then, with every mass set to 25 u, melted the middle of the stack at 5000 K, held it at 3200 K for 4.5 ps, cooled it to 1400 K in 9 ps and then to 100 K, and relaxed it. r²SCAN at 500 eV (PAW, Γ point, dipole correction) then relaxed it for up to 12 steps, towards 0.12 eV/Å. Atoms tagged 0 stayed where the potentials put them, and those tagged 2 moved as one body. The undoped stacks' and crystalline oxides' values were calculated beforehand in the DFT code, with the same PAW files. A threshold shift is the vacuum step of a blank, which is the same stack with a layer of HfO₂, less this stack's.", "check_against_measurements": "This method missed its check: for six elements, differences between mean shifts were 0.32 V off, where 0.25 was allowed and predicting no change gives 0.44. That supports a large change's direction, and not its size. The other quantities are unchecked. No measured shift was compared for Ba.", "limits": "There is no silicon channel, gate metal or fixed charge, and the layer was put at the interface by hand. The potentials have no explicit long-range electrostatics. PET-MAD's energies favour large dipoles more than r²SCAN's do, so it probably exaggerates differences between layers. The slab's free faces can set its gap. The melt's height is fixed by an assumed volume for each oxide, which the added thickness mostly repeats.", "note": "This is one small glass. Its step scatters from glass to glass by 0.6 to 1.2 V, depending on the layer, so only the mean of many is a prediction. A state's shares are as the DFT code divides it among the atoms, and another division would give other shares.", "zero_of_the_shifts": "The blank only adds HfO₂ to HfO₂, which should shift nothing, yet its vacuum step lies 0.26 ± 0.05 V from that of the stack with no layer, for an unknown cause. So the zero of these shifts is unsure by about that much, and those from the blank were mostly more negative than the measured ones.", "threshold_shift_of_all_cells_V": {"mean": -0.51, "standard_error": 0.082, "cells": 127, "mean_from_the_stack_with_no_layer": -0.246}, "r2SCAN": {"vacuum_step_hafnia_less_silica_eV": -1.127, "slab_gap_eV": 3.912, "highest_filled_state_shares": {"O": 0.94, "Si": 0.01, "Hf": 0.01, "Ta": 0.03, "Ba": 0.01}, "lowest_empty_state_shares": {"O": 0.35, "Si": 0.0, "Hf": 0.08, "Ta": 0.57, "Ba": 0.0}, "threshold_shift_V": -0.262, "largest_force_left_eV_per_angstrom": 0.054, "dopants": {"Ba": {"effective_coordination_number": 5.13, "oxygen_bond_angstrom": 2.713, "share_of_its_oxygens_on_Si": 0.22, "share_of_its_oxygens_on_Hf": 0.56}, "Ta": {"effective_coordination_number": 5.45, "oxygen_bond_angstrom": 1.976, "share_of_its_oxygens_on_Si": 0.32, "share_of_its_oxygens_on_Hf": 0.57}}, "Si_O_Si_bridges": 43, "oxygens_on_one_Si": 10, "O_O_bonds": 0}, "structure_from_the_learned_potentials": {"cell_angstrom": [10.5, 10.5, 30.0], "elements": "O O O Si O O Si Si O O O O O O Si O O Si Si O O O Si O O Si Si Si Si O O O Si Si O O O O O O O O O Si O Si O O O O O O Si Si Si O Si O Si O Si O O Si O Si Si O O O O O O O Hf O O O Hf O O O Hf O O O O Hf Hf Hf O Hf Hf Hf O Hf Hf O Hf O Hf Hf O O O Hf Hf O O O O O Hf O O O Hf O O O Hf Hf O Hf O Hf Hf O O O O O O O O O Hf O O O O O O O Ta O Ta Ta Ta O Ta Ba O O O O Ba O O O Ta O O O O O O O O", "tags": "0010101110110011100001100000111101010111100011001100110001111111000011002121222112111212221121211121112122122111121222122221211111122211222212121111111111111111111111111", "positions_angstrom": [[1.993, 1.491, 8.988], [4.124, 2.274, 7.591], [1.131, 10.164, 11.976], [9.264, 4.665, 6.066], [8.456, 8.81, 10.04], [5.684, 2.677, 5.559], [4.522, 10.086, 9.698], [4.368, 4.866, 12.015], [8.2, 0.826, 10.379], [8.797, 4.752, 7.621], [8.386, 7.995, 16.362], [1.078, 5.99, 10.148], [2.145, 7.383, 8.051], [10.11, 0.345, 8.743], [6.147, 6.02, 9.968], [10.24, 1.938, 11.628], [3.29, 3.345, 9.987], [0.971, 0.713, 7.98], [4.201, 2.12, 5.985], [4.209, 0.537, 5.623], [8.827, 8.846, 6.076], [4.576, 3.236, 12.085], [8.715, 10.25, 9.314], [0.707, 1.694, 6.697], [6.186, 9.282, 6.056], [2.077, 8.446, 6.818], [9.853, 7.606, 6.386], [4.667, 9.713, 6.444], [3.645, 2.274, 11.182], [8.211, 5.224, 15.474], [6.987, 6.912, 11.09], [6.716, 4.664, 9.318], [0.854, 7.152, 9.015], [8.799, 2.21, 10.929], [7.365, 2.613, 7.69], [4.74, 5.602, 10.608], [4.688, 10.034, 8.032], [3.188, 9.36, 10.298], [0.443, 8.289, 17.265], [0.753, 8.518, 9.937], [2.376, 1.874, 12.125], [10.065, 7.369, 8.012], [2.804, 2.816, 5.412], [7.881, 3.848, 8.608], [4.434, 1.068, 10.417], [7.885, 2.867, 13.499], [1.689, 9.894, 7.423], [1.978, 3.761, 7.689], [0.296, 5.742, 12.733], [6.265, 7.261, 8.876], [3.549, 8.567, 6.143], [7.71, 10.076, 8.079], [0.921, 1.207, 12.489], [1.53, 6.131, 11.753], [2.926, 2.761, 8.558], [8.186, 3.61, 5.393], [1.425, 3.113, 6.304], [5.848, 9.389, 10.34], [9.937, 8.234, 16.015], [6.542, 3.238, 14.401], [6.943, 8.22, 10.075], [7.632, 2.762, 11.92], [9.169, 3.799, 13.661], [1.8, 8.99, 11.073], [9.304, 6.249, 5.65], [7.235, 2.443, 6.068], [7.643, 9.903, 6.469], [7.726, 0.898, 5.777], [8.911, 3.276, 9.726], [2.782, 5.2, 12.205], [0.268, 4.088, 5.733], [0.856, 7.983, 5.834], [8.327, 4.896, 24.554], [9.411, 10.319, 19.005], [1.783, 3.144, 24.178], [5.241, 1.571, 17.053], [8.325, 1.397, 24.55], [0.311, 10.145, 22.793], [9.698, 8.394, 23.079], [1.566, 1.484, 20.733], [7.958, 0.025, 16.263], [0.309, 3.146, 22.791], [5.35, 8.614, 19.211], [4.605, 6.646, 18.99], [6.848, 4.874, 20.796], [3.034, 10.152, 22.595], [6.901, 1.438, 20.746], [1.784, 10.145, 24.18], [1.784, 6.643, 24.174], [7.034, 6.644, 24.182], [0.179, 1.373, 17.032], [2.835, 3.188, 20.479], [4.45, 8.396, 23.077], [2.77, 10.202, 20.484], [3.078, 8.396, 24.546], [8.005, 10.167, 20.463], [8.221, 6.53, 20.45], [10.493, 7.044, 15.071], [7.03, 3.144, 24.179], [8.257, 1.396, 14.093], [8.04, 3.146, 20.516], [0.308, 4.902, 19.19], [0.635, 1.395, 24.606], [4.151, 1.44, 20.883], [3.078, 4.894, 24.545], [9.697, 1.395, 23.079], [6.599, 1.43, 15.687], [5.886, 8.398, 24.607], [5.56, 3.143, 22.789], [6.145, 7.135, 15.002], [9.405, 8.537, 20.953], [1.446, 3.035, 18.827], [5.458, 1.448, 19.15], [3.036, 6.646, 22.591], [2.016, 7.676, 12.02], [5.562, 6.646, 22.792], [4.445, 1.394, 23.079], [0.637, 4.897, 24.604], [7.619, 5.649, 18.631], [8.285, 10.145, 22.595], [7.033, 10.145, 24.179], [9.696, 4.895, 23.079], [8.328, 8.395, 24.552], [5.628, 4.821, 19.145], [0.637, 8.392, 24.605], [2.941, 6.524, 20.366], [0.148, 8.628, 19.235], [6.619, 10.247, 18.964], [1.68, 4.863, 20.785], [9.479, 1.428, 20.885], [8.302, 2.538, 16.403], [8.284, 6.645, 22.596], [0.312, 6.644, 22.785], [5.886, 4.894, 24.603], [6.987, 8.178, 20.316], [9.46, 4.809, 20.914], [4.449, 4.894, 23.075], [5.884, 1.394, 24.605], [3.031, 3.14, 22.592], [3.076, 1.396, 24.554], [4.216, 4.88, 20.882], [8.282, 3.148, 22.595], [1.946, 6.063, 18.63], [5.564, 10.146, 22.786], [0.208, 1.456, 19.254], [4.086, 10.242, 18.988], [8.215, 4.311, 17.215], [5.899, 5.212, 15.012], [6.683, 8.761, 15.837], [4.157, 4.954, 15.484], [9.656, 0.926, 15.537], [2.695, 2.679, 16.467], [5.488, 8.524, 17.176], [10.0, 4.925, 17.261], [5.903, 10.178, 14.866], [6.823, 3.094, 18.827], [2.511, 6.754, 16.268], [4.18, 8.447, 20.917], [5.389, 5.381, 13.142], [0.529, 1.347, 14.09], [10.148, 5.224, 14.475], [1.756, 8.314, 20.39], [10.125, 9.632, 15.201], [1.11, 4.451, 15.154], [9.417, 3.094, 18.962], [1.365, 10.391, 18.95], [4.202, 3.245, 18.927], [6.205, 4.662, 16.904], [9.887, 6.74, 19.299]]}, "structure_after_r2SCAN": {"cell_angstrom": [10.5, 10.5, 30.0], "elements": "O O O Si O O Si Si O O O O O O Si O O Si Si O O O Si O O Si Si Si Si O O O Si Si O O O O O O O O O Si O Si O O O O O O Si Si Si O Si O Si O Si O O Si O Si Si O O O O O O O Hf O O O Hf O O O Hf O O O O Hf Hf Hf O Hf Hf Hf O Hf Hf O Hf O Hf Hf O O O Hf Hf O O O O O Hf O O O Hf O O O Hf Hf O Hf O Hf Hf O O O O O O O O O Hf O O O O O O O Ta O Ta Ta Ta O Ta Ba O O O O Ba O O O Ta O O O O O O O O", "tags": "0010101110110011100001100000111101010111100011001100110001111111000011002121222112111212221121211121112122122111121222122221211111122211222212121111111111111111111111111", "positions_angstrom": [[1.993, 1.491, 8.988], [4.124, 2.274, 7.591], [1.239, 10.171, 11.942], [9.264, 4.665, 6.066], [8.495, 8.878, 10.074], [5.684, 2.677, 5.559], [4.58, 10.095, 9.682], [4.456, 4.917, 11.942], [8.248, 0.916, 10.406], [8.797, 4.752, 7.621], [8.679, 8.124, 16.21], [1.098, 5.987, 10.134], [2.145, 7.383, 8.051], [10.11, 0.345, 8.743], [6.222, 6.049, 9.963], [10.459, 1.961, 11.461], [3.364, 3.366, 9.95], [0.971, 0.713, 7.98], [4.201, 2.12, 5.985], [4.209, 0.537, 5.623], [8.827, 8.846, 6.076], [4.726, 3.292, 12.001], [8.703, 10.311, 9.326], [0.707, 1.694, 6.697], [6.186, 9.282, 6.056], [2.077, 8.446, 6.818], [9.853, 7.606, 6.386], [4.667, 9.713, 6.444], [3.804, 2.306, 11.116], [8.363, 5.35, 15.286], [7.045, 6.936, 11.096], [6.775, 4.65, 9.401], [0.854, 7.152, 9.015], [8.998, 2.284, 10.844], [7.365, 2.613, 7.69], [4.772, 5.675, 10.531], [4.688, 10.034, 8.032], [3.242, 9.39, 10.27], [0.784, 8.505, 17.017], [0.788, 8.522, 9.929], [2.568, 1.862, 12.055], [10.065, 7.369, 8.012], [2.804, 2.816, 5.412], [7.881, 3.848, 8.608], [4.566, 1.095, 10.349], [8.261, 3.009, 13.454], [1.689, 9.894, 7.423], [1.978, 3.761, 7.689], [0.389, 5.74, 12.718], [6.391, 7.267, 8.858], [3.549, 8.567, 6.143], [7.71, 10.076, 8.079], [1.1, 1.236, 12.368], [1.594, 6.123, 11.727], [2.926, 2.761, 8.558], [8.186, 3.61, 5.393], [1.425, 3.113, 6.304], [5.892, 9.382, 10.327], [10.218, 8.394, 15.82], [6.847, 3.374, 14.242], [7.009, 8.239, 10.08], [8.032, 3.08, 11.875], [9.637, 3.712, 13.875], [1.868, 8.983, 11.037], [9.304, 6.249, 5.65], [7.235, 2.443, 6.068], [7.643, 9.903, 6.469], [7.726, 0.898, 5.777], [9.045, 3.259, 9.576], [2.87, 5.2, 12.155], [0.268, 4.088, 5.733], [0.856, 7.983, 5.834], [8.704, 5.136, 24.265], [9.753, 10.532, 18.731], [2.159, 3.383, 23.889], [5.541, 1.75, 16.826], [8.701, 1.637, 24.261], [0.688, 10.384, 22.504], [10.074, 8.633, 22.791], [1.936, 1.715, 20.437], [8.182, 0.126, 16.055], [0.686, 3.385, 22.502], [5.71, 8.833, 18.951], [4.96, 6.865, 18.743], [7.197, 5.103, 20.546], [3.411, 10.391, 22.306], [7.279, 1.663, 20.472], [2.16, 10.384, 23.892], [2.16, 6.883, 23.885], [7.411, 6.884, 23.893], [0.463, 1.577, 16.838], [3.166, 3.421, 20.204], [4.826, 8.636, 22.788], [3.132, 10.428, 20.206], [3.454, 8.636, 24.258], [8.361, 10.382, 20.181], [8.585, 6.744, 20.168], [10.768, 7.212, 14.879], [7.407, 3.383, 23.89], [8.488, 1.453, 13.888], [8.404, 3.389, 20.247], [0.663, 5.154, 18.842], [1.011, 1.635, 24.318], [4.512, 1.664, 20.608], [3.454, 5.133, 24.256], [10.074, 1.634, 22.79], [6.837, 1.504, 15.426], [6.263, 8.638, 24.318], [5.936, 3.383, 22.5], [6.463, 7.284, 14.729], [9.773, 8.751, 20.668], [1.772, 3.277, 18.546], [5.804, 1.659, 18.902], [3.413, 6.886, 22.302], [2.115, 7.666, 11.966], [5.938, 6.886, 22.503], [4.821, 1.633, 22.79], [1.013, 5.137, 24.315], [7.985, 5.822, 18.382], [8.662, 10.384, 22.307], [7.409, 10.384, 23.89], [10.072, 5.134, 22.79], [8.704, 8.634, 24.263], [5.944, 5.045, 18.904], [1.013, 8.631, 24.316], [3.284, 6.755, 20.067], [0.504, 8.855, 18.968], [6.961, 10.464, 18.702], [2.009, 5.112, 20.453], [9.861, 1.697, 20.575], [8.532, 2.607, 16.221], [8.661, 6.884, 22.307], [0.688, 6.884, 22.496], [6.262, 5.134, 24.315], [7.358, 8.396, 20.031], [9.836, 5.043, 20.617], [4.825, 5.134, 22.786], [6.26, 1.634, 24.316], [3.407, 3.38, 22.303], [3.453, 1.636, 24.266], [4.552, 5.107, 20.609], [8.658, 3.388, 22.306], [2.299, 6.301, 18.299], [5.94, 10.385, 22.497], [0.565, 1.68, 18.952], [4.436, 10.454, 18.712], [8.44, 4.398, 17.036], [6.218, 5.37, 14.818], [6.996, 8.896, 15.601], [4.484, 5.18, 15.398], [9.902, 1.091, 15.363], [3.11, 2.993, 16.221], [5.78, 8.674, 16.924], [10.27, 5.073, 16.813], [6.15, 10.272, 14.606], [7.168, 3.31, 18.576], [2.925, 7.101, 15.922], [4.545, 8.686, 20.64], [5.527, 5.454, 13.01], [0.754, 1.452, 13.949], [10.477, 5.307, 14.591], [2.12, 8.53, 20.108], [10.351, 9.796, 15.014], [1.628, 4.762, 15.052], [9.726, 3.382, 18.632], [1.713, 10.603, 18.688], [4.545, 3.465, 18.678], [6.48, 4.813, 16.741], [10.222, 6.96, 18.968]]}, "run_times": ["melt and quench of 2 cells with the learned potential PET-MAD, 64 runs (169 atoms): 2,035 to 5,130 s each on 4 vCPUs (AMD EPYC, Intel Xeon).", "r²SCAN relaxation, 128 runs (169 atoms): 124 to 1,449 s each on 16 vCPUs (AMD EPYC, Intel Xeon).", "HSE06 single point, 4 runs (169 atoms): 440 to 736 s each on 16 vCPUs (AMD EPYC, Intel Xeon)."]}